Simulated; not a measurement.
{"formula": "BiFeO3", "space_group": "R3c", "property": "a calculation that gave no result", "of": {"calculation": "a search for hops in a learned potential", "settings": {"ion": "O", "by": "interstitial"}}, "method": {"name": "a search for hops in a learned potential, for the crystal as relaxed in r²SCAN+U (U = 2.5 eV on Fe)", "program": "UPET 0.3.1, and the DFT code"}, "notes": ["The remaining notes are on the crystal's structure and ground state.", "In our tests on oxides, the gap in r²SCAN with a U missed measured ones by 0.5 eV on average, and was about as often too wide as too narrow.", "r²SCAN+U can choose the wrong magnetic order, or give one to a crystal that really has none."], "caution": "Some of these results are doubtful; see the notes after them.", "structure": {"cell": {"a": 5.586, "c": 13.906}, "sites": [["Bi", "6a", 0, 0, 0], ["Fe", "6a", 0, 0, 0.2207], ["O", "18b", 0.1094, 0.352, 0.2854]], "relaxed_in": "r²SCAN+U (U = 2.5 eV on Fe)", "starting_structure": "a measured one from the Crystallography Open Database"}, "ground_state": {"method": "r²SCAN+U", "program": "dft", "energy_above_hull_meV_per_atom": 4, "magnetic_order": "antiferromagnetic"}, "notes_on_the_results": {"notes": ["No barrier is given for interstitial O, since the search in the learned potential failed to reach the saddle of a hop that may decide the barrier. So DFT had no sound path to calculate. The search ran in the learned potential PET-OMat, in a supercell of 80 atoms that repeats every 11.2 Å, with the crystal's lattice held. The interstitial and its saddles were then relaxed again in a cell of 320 atoms (15.9 Å), whose energies are given. The potential has no notion of charge. The interstitial can rest in several forms. Form A is at (0.04, 0.52, 0.50), with 2 Fe at 2.03 to 2.34 Å and 1 O at 1.47 Å. Form B, which is 0.04 eV higher, is at (0.19, 0.16, 0.82), with 1 Fe at 1.96 Å and 1 O at 1.46 Å. Energies are counted from the interstitial's lowest form. The interstitial's lowest hops are one from form A to form B, in which 2 atoms move together, by 2.69 and 2.17 Å, with its saddle at 0.59 eV; one from form A to form A, in which 2 atoms move together, by 2.17 and 0.82 Å, at 0.64 eV in the smaller cell; one from form A to form B, in which 2 atoms move together, by 3.21 and 2.11 Å, at 0.86 eV; one from form A to form B, in which 2 atoms move together, by 2.61 and 0.82 Å, at 1.00 eV. A saddle that is given only for the smaller cell couldn't be followed into the larger. Of 40 candidate hops, 4 were followed to a saddle. As the potential relaxes them, without DFT, the hops that it followed to a saddle cross the crystal along ⟨−1 1 1⟩ at 0.64 eV, which is at best an upper limit. That figure doesn't count as a value. Halfway along, and roughly relaxed by the potential in the smaller cell, 2 hops whose saddles weren't reached lie at 0.09 eV and 0.12 eV. The search broke down there, so that is no result. Every barrier, place, length and energy here, but the perfect crystal's, comes from structures that the learned potential relaxed and DFT didn't. Fixed settings of the search for hops, unless a run says otherwise: BFGS relaxes the defect's forms to 0.015 eV/Å or for 150 steps, whichever comes first. A band starts with 5 to 9 images between its ends, and has springs of 1 eV/Å² and the improved tangent. FIRE moves it to 0.3 eV/Å or for 25 steps, and then, with its top image climbing and looser limits for the others, to 0.04 eV/Å or for 80 steps. A band that passes a resting place is split there. A top image that hasn't settled is then moved on its own, by BFGS. A hop is given up if its ends relax to other places, if over 0.12 eV/Å is left on its top image, or if an atom jumps over 2.2 Å between images. In a larger cell BFGS relaxes each form and saddle to 0.01 eV/Å or for 110 steps, with a saddle kept from moving along its band. Any band still running 120 minutes into the search is stopped, and so is any relaxation at 180 minutes. Within one search, any second potential only recalculates the energies, with no atom moved, and its figures aren't given here.", "In hindsight, the atoms don't move in step in the hop whose moves are 2.61 and 0.82 Å, though they're said to move together. At the top of its path, at least one of them has under a third of the fastest one's pace, for the length of its move."]}, "run_times": {"this_calculation": ["The learned potential PET-OMat, relaxations and nudged elastic bands for an interstitial's hops (81 atoms, at least 4 paths, minima and saddles relaxed again with 321 atoms): 46 min on 16 vCPUs (Intel Xeon)."]}}